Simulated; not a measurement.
{"title": "On fluorinated bixbyite In₂O₃(111), with 3.4 F per nm², SiHCl(CH₃)₂ hands one Cl to one In atom, and leaves with one of the surface's halogen atoms", "sort": "barrier of a ligand exchange", "process": "A model of a step in thermal atomic layer etching. Materials and reagents are varied systematically, so this pair needn't be a known or workable etch.", "equation": "F* + SiHCl(CH₃)₂ → Cl* + SiHF(CH₃)₂", "notation": "A star marks what is bound to the surface. Each gas is the one written molecule, though some would condense or form dimers, as those of Al and Ga do strongly.", "surface": "fluorinated bixbyite In₂O₃(111), with 3.4 F per nm². The reacting atom is one of the top In atoms, chosen for its bonds to F. It starts with 3 O and 3 F as neighbours, of which no F is terminal. Only paths that hand the ligand to that atom were searched.", "series": [{"series": "On fluorides and fluorinated surfaces, SiHCl(CH₃)₂ hands one Cl to a metal atom, and leaves with one of the surface's halogen atoms", "what_changes": "the surface", "here": "fluorinated bixbyite In₂O₃(111), with 3.4 F per nm²"}, {"series": "On fluorinated bixbyite In₂O₃(111), with 3.4 F per nm², a reagent hands one Cl to one In atom, and leaves with one of the surface's halogen atoms", "what_changes": "the reagent", "here": "SiHCl(CH₃)₂"}, {"series": "On fluorinated bixbyite In₂O₃(111), with 3.4 F per nm², a compound of Si hands one Cl to one In atom, and leaves with one of the surface's halogen atoms", "what_changes": "the ligands that stay", "here": "SiHCl(CH₃)₂"}], "method": {"slab": "The slab was cut from the bulk crystal, with 3 trilayers, of which the lowest is held. Some of the top layer's O were each exchanged for two F, at places that were sought with the learned potential PET-MAD and ranked in r²SCAN+rVV10. Its back has the same ending, which is held too. For this record DFT relaxed all but the 43 held atoms of the slab's 126 (In₄₈O₆₆F₁₂), in a periodic cell of 14.32 by 14.32 Å at 120° (1.78 nm²) that is 27.5 Å high.", "dft": "Plane-wave PAW DFT, with a cutoff of 570 eV (around which the plane waves fade out), a 2×2 mesh of k-points shifted from Γ by 0.5 and 0.5 of a step, Gaussian smearing of 0.02 eV and a dipole correction. Each gas is one molecule in a box, at the same cutoff. Structures were converged on r²SCAN+rVV10's own forces, to 0.03 eV/Å unless a doubt says otherwise, by our optimiser, in which a learned potential only chooses the next point. Each energy is then a single point with a search for lower electronic states, magnetic ones included. The values in HSE06-D3(BJ), rev-vdW-DF2, RPBE and ωB97M-V are such single points on r²SCAN+rVV10's structures, and not those methods' own minima or saddles. RPBE has no dispersion term, so can put a state that dispersion binds, as it does a large adsorbed molecule, far too high.", "search": "Paths were searched with the potential PET-MAD (PET-MAD-S 1.6, learned from r²SCAN without spin), with D3(BJ) added. From 12 choices of reacting atoms it relaxed 205 poses with the bonds half made, tried to climb from 33 of them to saddles, and drove the bonds from 20 other starts, and found 18 paths, repeats included. The choices were of these sorts: Si goes to a bridging F of the same In atom; Si goes to a bridging F that isn't bonded to that In atom. 4 of the lowest paths were then tried in DFT. The record gives one that runs downhill from the gas if there is one, and otherwise the lowest, preferring those without side reactions. Each saddle has a negative curvature in DFT, and was followed down on both sides. A lower path, or another reaction altogether, may exist. Any barrier between the gas and the path's start wasn't searched for in DFT. Where a path's products lie above its saddle, it was ranked mostly by their energy in the potential. The potential also searched for deeper bound states, from about 30 starts in which the ligand had already passed. By the potential, none was deep enough for its rise to the products to exceed the path's largest. DFT relaxed the adsorbed complex from a given start, which was adapted from a like gas's structure on this face.", "zero_point_terms": "They are harmonic, from the vibrations of 20 atoms at and around the reacting bonds, with all the others held.", "warnings": "The optimiser's points go through the program's interface for dynamics, which can warn of a trajectory's energy whenever the search jumps to an unrelated structure. A real change of electronic state at a given structure shows against its single point, and is then listed as a doubt."}, "known_errors": ["This sort missed our check against the temperatures at which chlorosilanes begin to exchange Cl for F on fluoride powders, which tests only an order. Over 14 cases, the path's highest point over the free reagent in r²SCAN+rVV10 put 16 of 22 like pairs (73%) in the measured order, where the mark was 75% and chance gives 50%. No other reagent or sort of surface was tested. Si(CH₃)₄, which doesn't react, lay above SiCl₄ on 5 of the 5 fluorides that have both values, where the mark was 5 of 6. No single step's measured barrier was found.", "A search with twice the effort and another seed led DFT to a highest saddle or a product over 0.1 eV lower in 8 of 28 repeated cases (by up to 1.19 eV), and to another sort of outcome in 3. On bare oxides alone, it found a lower one in 4 of 7. A finer k-mesh changed 14 cases' energies by 0.003 eV on average (0.4% of their mean size), and by at most 0.01.", "Molecules and crystals passed our check of the changes between like cases, against measured or tabulated enthalpies, which include the vibrations that these energies lack. r²SCAN+rVV10's mean errors, with their shares of the enthalpies' mean size, were 0.17 eV (5%) for 19 sublimations of halides, 0.10 eV (9%) for 13 gaseous dimers and adducts, 0.31 eV (33%) for 9 gas reactions that each exchange two to four F for Cl (half of it from InF₃ alone) and 0.33 eV (35%) for 4 reactions that form gaseous acetylacetonates. In the first two groups its values mostly lie above the enthalpies. On r²SCAN+rVV10's structures the four shares were 4, 8, 50 and 52% in HSE06-D3(BJ); 11, 10, 39 and 46% in rev-vdW-DF2; 43, 42, 41 and 53% in RPBE; 4, 5, 35 and 24% in ωB97M-V.", "Energies are electronic ones, extrapolated to no smearing, with no zero-point, thermal or entropy terms and no spin–orbit coupling. They hold for this slab and coverage, and the slab's size wasn't varied for this case."], "doubts": ["Some of these results are doubtful; see the notes after them."], "reacting_bonds": {"site_and_mechanism": "Si goes to a bridging F of the same In atom", "bonds_to_form": ["Cl129–In102", "Si127–F122"], "bonds_to_break": ["Si127–Cl129"], "bonds_free_to_break_or_stay": ["F122–In102"]}, "outcome": "One saddle was found on the path.", "values": [{"quantity": "barrier", "definition": "The energy of the saddle less that of the adsorbed complex. The path itself starts 0.47 eV above the latter, and no barrier between those two was calculated.", "eV": {"r²SCAN+rVV10": 1.23, "HSE06-D3(BJ)": 1.23, "rev-vdW-DF2": 1.2, "RPBE": 1.35, "ωB97M-V": 1.19}, "agreement": "The slab's 4 methods with dispersion span 0.04 eV, or 3% of r²SCAN+rVV10's value.", "zero_point_term_to_add_eV": {"r²SCAN+rVV10": 0.0}}, {"quantity": "saddle's energy from the gas", "definition": "The energy of the saddle less that of the reactants apart. It's negative where the saddle lies below the gas's level.", "eV": {"r²SCAN+rVV10": 0.3, "HSE06-D3(BJ)": 0.22, "rev-vdW-DF2": 0.43, "RPBE": 1.42, "ωB97M-V": 0.27}, "agreement": "The slab's 4 methods with dispersion agree on the sign, and span 0.21 eV, or 70% of r²SCAN+rVV10's value. RPBE, without dispersion, has the same sign as r²SCAN+rVV10.", "zero_point_term_to_add_eV": {"r²SCAN+rVV10": 0.02}}, {"quantity": "reverse barrier", "definition": "The energy of the saddle less that of the path's end.", "eV": {"r²SCAN+rVV10": 1.74, "HSE06-D3(BJ)": 1.71, "rev-vdW-DF2": 1.6, "RPBE": 1.65, "ωB97M-V": 1.74}, "agreement": "The slab's 4 methods with dispersion span 0.14 eV, or 8% of r²SCAN+rVV10's value.", "zero_point_term_to_add_eV": {"r²SCAN+rVV10": -0.02}}, {"quantity": "largest rise", "definition": "Each method's own largest rise from one state to a later one, between the reactants and the products, among the states that it calculated. In r²SCAN+rVV10 it's from the adsorbed complex to the saddle.", "eV": {"r²SCAN+rVV10": 1.23, "HSE06-D3(BJ)": 1.23, "rev-vdW-DF2": 1.2, "RPBE": 1.42, "ωB97M-V": 1.19}, "agreement": "The slab's 4 methods with dispersion span 0.04 eV, or 3% of r²SCAN+rVV10's value.", "zero_point_term_to_add_eV": {"r²SCAN+rVV10": 0.0}}, {"quantity": "adsorption energy", "definition": "The energy of the adsorbed complex less that of the reactants apart. It's negative where the gas binds, before it reacts. The whole face wasn't searched.", "eV": {"r²SCAN+rVV10": -0.93, "HSE06-D3(BJ)": -1.01, "rev-vdW-DF2": -0.77, "RPBE": 0.07, "ωB97M-V": -0.92}, "agreement": "The slab's 4 methods with dispersion agree on the sign, and span 0.24 eV, or 26% of r²SCAN+rVV10's value. RPBE, without dispersion, has the opposite sign to r²SCAN+rVV10.", "zero_point_term_to_add_eV": {"r²SCAN+rVV10": 0.03}}, {"quantity": "reaction energy", "definition": "The energy of the products apart less that of the reactants apart. It's negative where the step releases energy. The surface after was relaxed from this path's end, and may not be in its lowest form.", "eV": {"r²SCAN+rVV10": -0.78, "HSE06-D3(BJ)": -0.87, "rev-vdW-DF2": -0.73, "RPBE": -0.51, "ωB97M-V": -0.81}, "agreement": "The slab's 4 methods with dispersion agree on the sign, and span 0.14 eV, or 18% of r²SCAN+rVV10's value. RPBE, without dispersion, has the same sign as r²SCAN+rVV10.", "zero_point_term_to_add_eV": {"r²SCAN+rVV10": 0.01}}, {"quantity": "reaction energy before anything leaves", "definition": "The energy of the path's end less that of the reactants apart.", "eV": {"r²SCAN+rVV10": -1.44, "HSE06-D3(BJ)": -1.49, "rev-vdW-DF2": -1.17, "RPBE": -0.23, "ωB97M-V": -1.47}, "agreement": "The slab's 4 methods with dispersion agree on the sign, and span 0.32 eV, or 22% of r²SCAN+rVV10's value. RPBE, without dispersion, has the same sign as r²SCAN+rVV10.", "zero_point_term_to_add_eV": {"r²SCAN+rVV10": 0.04}}, {"quantity": "desorption energy of what leaves", "definition": "The energy of the products apart less that of the path's end. It includes the surface's relaxation afterwards, and no barrier to it was searched for.", "eV": {"r²SCAN+rVV10": 0.66, "HSE06-D3(BJ)": 0.62, "rev-vdW-DF2": 0.44, "RPBE": -0.29, "ωB97M-V": 0.66}, "agreement": "The slab's 4 methods with dispersion agree on the sign, and span 0.22 eV, or 33% of r²SCAN+rVV10's value. RPBE, without dispersion, has the opposite sign to r²SCAN+rVV10.", "zero_point_term_to_add_eV": {"r²SCAN+rVV10": -0.04}}], "rate_constants": {"about": "log₁₀ of rates in s⁻¹ over one saddle at one site, by harmonic transition-state theory. Each takes its method's energies, and r²SCAN+rVV10's quantum vibrations of the atoms that the zero-point terms cover, with those under 50 cm⁻¹ raised to that. The spread is that of the methods with dispersion. It isn't the whole error, since tunnelling, other paths, anharmonic motion and the other atoms' entropy are left out. None is given where a barrier is too low for the theory, or from a molecule that the method binds by under 3kT. They haven't been checked against measurements, and aren't rates of growth or etching.", "tables": [{"of": "From the gas over the saddle. It's for a free site and an ideal gas at 1 Torr, and holds while adsorbed molecules mostly desorb again. None is given where they would mostly fill the site.", "rates": [{"celsius": 150, "log10_per_second": {"r²SCAN+rVV10": -3.9, "HSE06-D3(BJ)": -2.9, "rev-vdW-DF2": -5.5, "RPBE": -17.2, "ωB97M-V": -3.5}, "spread_in_decades": 2.6}, {"celsius": 250, "log10_per_second": {"r²SCAN+rVV10": -3.0, "HSE06-D3(BJ)": -2.2, "rev-vdW-DF2": -4.3, "RPBE": -13.8, "ωB97M-V": -2.7}, "spread_in_decades": 2.1}, {"celsius": 350, "log10_per_second": {"r²SCAN+rVV10": -2.4, "HSE06-D3(BJ)": -1.8, "rev-vdW-DF2": -3.5, "RPBE": -11.4, "ωB97M-V": -2.2}, "spread_in_decades": 1.7}]}, {"of": "From the adsorbed complex over the saddle. The molecule can desorb instead, so this doesn't rank gases by how readily they react.", "rates": [{"celsius": 150, "log10_per_second": {"r²SCAN+rVV10": -2.4, "HSE06-D3(BJ)": -2.3, "rev-vdW-DF2": -2.0, "RPBE": null, "ωB97M-V": -1.9}, "spread_in_decades": 0.5}, {"celsius": 250, "log10_per_second": {"r²SCAN+rVV10": 0.4, "HSE06-D3(BJ)": 0.5, "rev-vdW-DF2": 0.7, "RPBE": null, "ωB97M-V": 0.8}, "spread_in_decades": 0.4}, {"celsius": 350, "log10_per_second": {"r²SCAN+rVV10": 2.3, "HSE06-D3(BJ)": 2.4, "rev-vdW-DF2": 2.6, "RPBE": null, "ωB97M-V": 2.7}, "spread_in_decades": 0.4}]}, {"of": "Backwards from the path's end over the saddle. The molecule can desorb instead, so this doesn't rank gases by how readily they react.", "rates": [{"celsius": 150, "log10_per_second": {"r²SCAN+rVV10": -8.0, "HSE06-D3(BJ)": -7.7, "rev-vdW-DF2": -6.4, "RPBE": null, "ωB97M-V": -8.0}, "spread_in_decades": 1.6}, {"celsius": 250, "log10_per_second": {"r²SCAN+rVV10": -4.0, "HSE06-D3(BJ)": -3.8, "rev-vdW-DF2": -2.7, "RPBE": null, "ωB97M-V": -4.1}, "spread_in_decades": 1.4}, {"celsius": 350, "log10_per_second": {"r²SCAN+rVV10": -1.4, "HSE06-D3(BJ)": -1.2, "rev-vdW-DF2": -0.3, "RPBE": null, "ωB97M-V": -1.4}, "spread_in_decades": 1.1}]}]}, "notes": ["Where two minima follow each other on the path, the saddle between them wasn't located. They can differ in conformation or in bonding."], "states": {"about": "All of these are r²SCAN+rVV10's, unless a key names another method. An atom's number is its place in the cell, and a bonded neighbour is any atom within about 1.3 times the sum of the covalent radii, which at a saddle can be a mere contact. Energies count from the surface before the step, with any arriving gas far away. An imaginary wavenumber is from DFT's curvature along a direction that the optimiser's model gave, so its size is a lower limit. A slab's gap and edges are those of the whole thin slab at its k-points, surface states and underside included, so they aren't the material's own. Those points omit Γ, so they can overstate even the slab's gap, and serve only to compare states. Where a molecule has no bound empty level, its LUMO is a state of its box. The dipole is the whole cell's, and is positive where its positive end is on top.", "in_order": [{"state": "the surface before the step", "is": "a minimum", "lengths_Å": {"F122–In102": 2.22}, "bonded_neighbours_Å": {"In102": "O85 2.11, O86 2.11, O84 2.11, F122 2.22, F123 2.22, F121 2.22", "F122": "In102 2.22, In111 2.29, In101 2.45"}, "bader_charges_e": {"In102": 2.03, "F122": -0.78}, "gap_eV": {"r²SCAN+rVV10": 1.99, "HSE06-D3(BJ)": 2.96}, "band_edges_from_the_vacuum_eV": {"r²SCAN+rVV10": {"highest_filled": -7.25, "lowest_empty": -5.26}, "HSE06-D3(BJ)": {"highest_filled": -7.94, "lowest_empty": -4.98}}, "dipole_e_Å": 0.04}, {"state": "the arriving gas", "is": "a molecule of SiC₂H₇Cl", "lengths_Å": {"Si127–Cl129": 2.07}, "bonded_neighbours_Å": {"Si127": "H128 1.48, C130 1.86, C134 1.86, Cl129 2.07", "Cl129": "Si127 2.07"}, "bader_charges_e": {"Si127": 2.92, "Cl129": -0.8}, "homo_lumo_gap_eV": {"r²SCAN+rVV10": 7.35, "HSE06-D3(BJ)": 7.63}}, {"state": "the adsorbed complex", "is": "a minimum off the path, the lowest that was found with the gas whole, which may lie at another site", "energy_eV": -0.93, "lengths_Å": {"Si127–Cl129": 2.1, "H128–In98": 2.17, "Cl129–In96": 3.07}, "bonded_neighbours_Å": {"In96": "O95 2.08, O112 2.09, O93 2.21, O73 2.22, O90 2.25", "In98": "O93 2.09, O114 2.11, O74 2.20, O94 2.21, O91 2.24, H128 2.17", "Si127": "H128 1.49, C130 1.84, C134 1.84, Cl129 2.10", "H128": "Si127 1.49, In98 2.17", "Cl129": "Si127 2.10"}, "bader_charges_e": {"In96": 1.91, "In98": 1.9, "Si127": 2.9, "H128": -0.69, "Cl129": -0.78, "sum over the atoms from the gas": 0.09}, "gap_eV": {"r²SCAN+rVV10": 2.02, "HSE06-D3(BJ)": 2.98}, "dipole_e_Å": 0.69, "other_bonds_since_the_reactants": "In98–H128 formed"}, {"state": "the path's start", "is": "a minimum", "energy_eV": -0.46, "lengths_Å": {"Cl129–In102": 4.43, "Si127–F122": 3.25, "Si127–Cl129": 2.1, "F122–In102": 2.21}, "other_bonds_since_the_reactants": "In111–Cl129 formed"}, {"state": "the saddle", "is": "a saddle", "energy_eV": 0.3, "lengths_Å": {"Cl129–In102": 3.97, "Si127–F122": 1.97, "Si127–Cl129": 2.37, "F122–In102": 2.29}, "angles_deg": {"Si127–Cl129–In102": 70, "F122–In102–Cl129": 39, "Cl129–Si127–F122": 74, "In102–F122–Si127": 131}, "imaginary_wavenumber_per_cm": 170, "bonded_neighbours_Å": {"In102": "O84 2.09, O86 2.09, O85 2.11, F123 2.22, F121 2.22, F122 2.29", "F122": "Si127 1.97, In102 2.29, In101 2.35", "Si127": "H128 1.49, C130 1.85, C134 1.87, F122 1.97, Cl129 2.37", "Cl129": "Si127 2.37, In111 2.55"}, "bader_charges_e": {"In102": 2.01, "F122": -0.86, "Si127": 2.91, "Cl129": -0.66}, "gap_eV": {"r²SCAN+rVV10": 1.94, "HSE06-D3(BJ)": 2.91}, "dipole_e_Å": 0.26, "other_bonds_since_the_reactants": "In111–Cl129 formed, and In111–F122 parted"}, {"state": "intermediate 1", "is": "a minimum", "energy_eV": -0.3, "lengths_Å": {"Cl129–In102": 3.89, "Si127–F122": 1.67, "Si127–Cl129": 3.42, "F122–In102": 2.49}, "other_bonds_since_the_reactants": "In111–Cl129 formed, and In111–F122 parted"}, {"state": "the path's end", "is": "a minimum", "energy_eV": -1.44, "lengths_Å": {"Cl129–In102": 2.64, "Si127–F122": 1.64, "Si127–Cl129": 4.44, "F122–In102": 4.19}, "bonded_neighbours_Å": {"In102": "O84 2.10, O86 2.11, O85 2.11, F123 2.20, F121 2.23, Cl129 2.64", "F122": "Si127 1.64, In110 2.40", "Si127": "H128 1.49, F122 1.64, C130 1.85, C134 1.85", "Cl129": "In111 2.63, In102 2.64, In101 2.85"}, "bader_charges_e": {"In102": 1.97, "F122": -0.87, "Si127": 3.02, "Cl129": -0.63}, "gap_eV": {"r²SCAN+rVV10": 2.03, "HSE06-D3(BJ)": 2.99}, "dipole_e_Å": 0.51, "other_bonds_since_the_reactants": "In101–Cl129, In110–F122 and In111–Cl129 formed, and In101–F122 and In111–F122 parted"}, {"state": "the surface after the step", "is": "a minimum", "lengths_Å": {"Cl129–In102": 2.62}, "bonded_neighbours_Å": {"In102": "O84 2.10, O86 2.11, O85 2.12, F121 2.23, F123 2.23, Cl129 2.62", "Cl129": "In102 2.62, In111 2.64, In101 2.84"}, "bader_charges_e": {"In102": 1.97, "Cl129": -0.62}, "gap_eV": {"r²SCAN+rVV10": 2.02, "HSE06-D3(BJ)": 2.98}, "band_edges_from_the_vacuum_eV": {"r²SCAN+rVV10": {"highest_filled": -7.27, "lowest_empty": -5.26}, "HSE06-D3(BJ)": {"highest_filled": -7.96, "lowest_empty": -4.98}}, "dipole_e_Å": 0.03, "other_bonds_since_the_reactants": "In101–Cl129 and In111–Cl129 formed"}, {"state": "the leaving gas", "is": "a molecule of SiC₂H₇F", "lengths_Å": {"Si127–F122": 1.61}, "bonded_neighbours_Å": {"F122": "Si127 1.61", "Si127": "H128 1.49, F122 1.61, C130 1.85, C134 1.85"}, "bader_charges_e": {"F122": -0.88, "Si127": 3.03}, "homo_lumo_gap_eV": {"r²SCAN+rVV10": 7.66, "HSE06-D3(BJ)": 8.0}}]}, "structures": {"about": "Positions in Å of the reacting groups and the atoms that hold them, with the vacuum along +z. The minima and saddles are r²SCAN+rVV10's. The slab is periodic in its plane, so two bonded atoms may be printed a cell apart.", "the path's start": "O84 15.99 0.96 12.29; O85 14.36 -1.94 12.27; O86 12.64 0.95 12.33; In101 12.53 -3.00 13.09; In102 14.33 -0.02 13.15; In110 15.91 -3.11 13.43; In111 10.82 0.19 13.52; F121 14.40 1.87 14.33; F122 12.74 -1.04 14.28; F123 15.93 -1.00 14.32; Si127 11.78 -1.26 17.37; H128 13.18 -1.61 17.05; Cl129 11.41 0.58 16.43; C130 10.58 -2.51 16.71; H131 10.61 -3.41 17.33; H132 9.57 -2.10 16.72; H133 10.82 -2.81 15.69; C134 11.56 -0.96 19.19; H135 11.78 -1.87 19.75; H136 12.24 -0.18 19.54; H137 10.54 -0.65 19.41", "the saddle": "O84 16.00 0.99 12.26; O85 14.36 -1.94 12.26; O86 12.64 0.92 12.40; In101 12.55 -3.05 13.07; In102 14.38 -0.01 13.12; In110 15.91 -3.11 13.43; In111 10.75 0.24 13.59; F121 14.46 1.83 14.35; F122 13.14 -1.32 14.53; F123 16.02 -0.95 14.27; Si127 13.15 -1.47 16.50; H128 14.52 -1.98 16.18; Cl129 11.64 0.28 15.98; C130 11.95 -2.86 16.73; H131 12.41 -3.57 17.42; H132 11.02 -2.50 17.16; H133 11.72 -3.42 15.81; C134 13.51 -0.56 18.09; H135 14.11 -1.23 18.71; H136 14.11 0.33 17.90; H137 12.61 -0.25 18.63", "the path's end": "O84 15.99 1.01 12.27; O85 14.32 -1.91 12.34; O86 12.65 0.94 12.32; In101 12.51 -3.04 13.07; In102 14.36 0.03 13.16; In110 15.91 -3.11 13.50; In111 10.80 0.20 13.47; F121 14.41 1.93 14.33; F122 15.49 -2.96 15.86; F123 16.03 -0.88 14.28; Si127 14.98 -4.25 16.74; H128 15.25 -5.48 15.95; Cl129 12.67 -0.91 14.95; C130 13.19 -4.04 17.12; H131 12.87 -4.80 17.85; H132 13.00 -3.06 17.57; H133 12.57 -4.15 16.23; C134 16.07 -4.24 18.24; H135 15.85 -5.09 18.88; H136 17.12 -4.30 17.94; H137 15.93 -3.33 18.82"}, "notes_on_the_results": {"doubts": ["The path's start lies 0.47 eV above the adsorbed complex. No path up to it was converged, so a higher saddle may lie there.", "In the adsorbed complex, from which the barrier counts, the gas lies 6 Å from the reacting atom. In r²SCAN+rVV10 0.47 eV of that value is its move from there to the path's start."]}, "run_times": ["search for a molecule's low forms with the learned potential OrbMol-v2, 2 runs (11 atoms): 16 s each on 8 vCPUs (AMD EPYC).", "search for the step's paths with the learned potential PET-MAD and D3(BJ) (137 atoms): 6,743 s on 16 vCPUs (AMD EPYC).", "r²SCAN+rVV10 relaxation, with the learned potential PET-MAD choosing the steps, 11 runs (126 to 137 atoms): 103 to 371 s each on 16 vCPUs (AMD EPYC, AMD EPYC 9755, Intel Xeon, Intel Xeon Platinum 8488C).", "r²SCAN+rVV10 single point, with a search for lower electronic states, 15 runs (126 to 137 atoms): 194 to 602 s each on 16 vCPUs (AMD EPYC, AMD EPYC 9755, Intel Xeon, Intel Xeon Platinum 8488C).", "r²SCAN+rVV10 relaxation of a molecule in the DFT code, with the learned potential PET-MAD choosing the steps, 3 runs (11 atoms): 23 to 35 s each on 8 vCPUs (AMD EPYC).", "r²SCAN+rVV10 single point of a molecule in the DFT code, with a search for lower electronic states, 5 runs (11 atoms): 29 to 47 s each on 8 vCPUs (AMD EPYC).", "r²SCAN+rVV10 search for saddles and their ends in the DFT code, with the learned potential PET-MAD choosing the steps (137 atoms): 5,200 s on 16 vCPUs (AMD EPYC).", "rev-vdW-DF2 single point of a molecule in the DFT code, with a search for lower electronic states, 4 runs (11 atoms): 20 to 28 s each on 8 vCPUs (AMD EPYC).", "RPBE single point of a molecule in the DFT code, with a search for lower electronic states, 4 runs (11 atoms): 12 to 15 s each on 8 vCPUs (AMD EPYC).", "HSE06-D3(BJ) single point of a molecule in the DFT code, with a search for lower electronic states, 4 runs (11 atoms): 26 to 35 s each on 8 vCPUs (AMD EPYC).", "ωB97M-V single point of a molecule in the DFT code, with a search for lower electronic states, 2 runs (11 atoms): 77 to 90 s each on 8 vCPUs (AMD EPYC).", "rev-vdW-DF2 single point, with a search for lower electronic states, 3 runs (126 to 137 atoms): 174 to 420 s each on 16 vCPUs (AMD EPYC, AMD EPYC 9755).", "RPBE single point, with a search for lower electronic states, 3 runs (126 to 137 atoms): 143 to 443 s each on 16 vCPUs (AMD EPYC, AMD EPYC 9755).", "HSE06-D3(BJ) single point, with a search for lower electronic states (126 atoms): 31 s on one H200.", "ωB97M-V single point, with a search for lower electronic states, 2 runs (126 atoms): 99 to 102 s each on one H200.", "rev-vdW-DF2 single points on 4 structures in the DFT code, with a search for lower electronic states (137 atoms): 1,433 s on 16 vCPUs (AMD EPYC).", "RPBE single points on 4 structures in the DFT code, with a search for lower electronic states (137 atoms): 1,100 s on 16 vCPUs (AMD EPYC).", "HSE06-D3(BJ) single points on 4 structures in the DFT code, with a search for lower electronic states (137 atoms): 157 s on one H200.", "ωB97M-V single points on 4 structures in the DFT code, with a search for lower electronic states (137 atoms): 492 s on one H200.", "r²SCAN+rVV10 force constants by finite differences in the DFT code, 6 runs (126 to 137 atoms): 2,069 to 8,506 s each on 16 vCPUs (AMD EPYC, AMD EPYC 9755).", "r²SCAN+rVV10 force constants by finite differences in the DFT code, 2 runs (11 atoms): 236 to 246 s each on 8 vCPUs (AMD EPYC).", "search for bound states with the learned potential PET-MAD and D3(BJ) (137 atoms): 463 s on 16 vCPUs (AMD EPYC).", "HSE06-D3(BJ) single point, with a search for lower electronic states, 2 runs (126 to 137 atoms): 37 to 44 s each on one H100.", "ωB97M-V single point, with a search for lower electronic states (137 atoms): 122 s on one H100.", "search for low forms with the learned potential PET-MAD and D3(BJ) (126 atoms): 1,019 s on 16 vCPUs (AMD EPYC).", "r²SCAN+rVV10 relaxation of a molecule in the DFT code, with the learned potential OrbMol-v2 choosing the steps, 2 runs (11 atoms): 19 to 21 s each on 16 vCPUs (AMD EPYC).", "a run of the DFT code that needed more memory, 2 runs (11 atoms): 24 to 42 s each on 8 vCPUs (AMD EPYC).", "ωB97M-V single point of a molecule in the DFT code, with a search for lower electronic states (11 atoms): 19 s on one H100.", "ωB97M-V single point of a molecule in the DFT code, with a search for lower electronic states (11 atoms): 17 s on one H200."]}